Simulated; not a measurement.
{"formula": "AlP0.369As0.631", "space_group": "F-43m", "property": "random alloy", "of": {"alloy": "AlP1-xAsx", "x": 0.631}, "method": {"name": "r²SCAN on a special quasirandom cell of 130 atoms, at 0 K and without the entropy of mixing; the gap is HSE06's without spin–orbit coupling, self-consistent on one k-point, plus what a dense mesh adds in the end members, and with degenerate band edges averaged", "program": "The DFT code, and icet 4.0 for the arrangement", "known_error": "In our tests on 14 alloys of tetrahedral semiconductors, the gap (with spin–orbit coupling, where that was calculated) was on average 0.2 eV narrower than the measured one (mostly at low temperature); outside the nitrides the bowing was on average 0.1 eV off, and usually too small; and six alloys' interaction parameters lay on average 0.03 eV from those fitted to phase diagrams, usually above."}, "notes": ["The distances are means over each shared site's 4 nearest atoms.", "Our list of phases has no other structure of this formula, so none was compared."], "structure": {"cell": {"a": 5.603}, "sites": [["Al", "4a", 0, 0, 0], [{"P": 0.369, "As": 0.631}, "4c", 0.25, 0.25, 0.25]], "relaxed_in": "r²SCAN", "starting_structure": "one between the relaxed AlP and AlAs, both begun in the structure of AlP, which is a measured one from the Crystallography Open Database"}, "values": {"band_gap_eV": 2.11, "band_gap_with_spin_orbit_eV": 2.04, "gap_type": "indirect", "valence_top_at": "Γ", "conduction_bottom_at": "X", "least_direct_gap_at_the_points_calculated_eV": 3.3, "bowing_at_this_x_eV": 0.21, "end_members_gaps_in_this_structure_eV": {"AlP": 2.29, "AlAs": 2.09}, "mixing_energy_meV_per_atom": 4.7, "interaction_parameter_eV_per_shared_site": 0.04, "formation_energy_eV_per_atom": -0.666, "density_g_per_cm3": 3.24, "volume_Å3_per_atom": 21.99, "volume_above_vegards_law_percent": -0.1, "mean_nearest_neighbour_distances_Å": {"Al–P": 2.39, "Al–As": 2.45}}, "ground_state": {"method": "r²SCAN", "program": "dft", "energy_above_hull_meV_per_atom": 5}, "notes_on_the_results": {"notes": ["The gap with spin–orbit coupling is HSE06's, less the 0.07 eV that the coupling takes from r²SCAN's gap in this cell.", "The structure is the supercell's average, in AlP's symmetry, and the atoms lie up to 0.10 Å from its sites. A learned potential took the relaxation's first steps, and DFT finished it.", "The formation energy is relative to fcc Al, black As (not its usual form) and black P (measured enthalpies start from red P or else from white P, which lies higher)."]}, "run_times": {"this_property": ["The learned potential PET-MAD, first guess at the structure, which DFT may not use, 2 runs (2 atoms): 10 to 13 s each on 4 vCPUs.", "r²SCAN single point, 6 runs (2 atoms): from 2 s (1,024 k-points) to 8 s (520 k-points) on 4 vCPUs, summing to 26 s.", "r²SCAN relaxation, 2 runs (2 atoms, 6×6×6 k-mesh): 3 s (3 steps) and 4 s (4 steps) on 4 vCPUs (Intel Xeon).", "r²SCAN relaxation (130 atoms, 2×2×2 k-mesh, 3 steps): 7.0 min on 16 vCPUs (AMD EPYC).", "r²SCAN single point with band energies, 10 runs (2 atoms): from 1 s (6×6×6 k-mesh, bands at 27 k-points) to 4 s (65 k-points, bands at 3 k-points) on 4 vCPUs, summing to 26 s.", "r²SCAN single point with band energies (130 atoms, 1 k-point, bands at 4 k-points): 3.9 min on 16 vCPUs (Intel Xeon).", "The learned potential PET-MAD, relaxations of the shaken end members, with the choice of their supercell (130 atoms): 56 s on 4 vCPUs (Intel Xeon).", "HSE06 single point with band energies, 4 runs (2 atoms, bands at 3 k-points): from 4 s (6×6×6 k-mesh) to 86 s (65 k-points) on 16 vCPUs, summing to 2.0 min.", "icet and the learned potential PET-MAD, search for a special quasirandom structure, and its relaxation to start DFT from (130 atoms): 33 s on 4 vCPUs (Intel Xeon).", "r²SCAN+SOC single point with band energies, 2 runs (2 atoms, 65 k-points, bands at 3 k-points): 8 to 10 s each on 4 vCPUs (AMD EPYC).", "r²SCAN+SOC single point with band energies (130 atoms, 1 k-point, bands at 2 k-points): 16 min on 32 vCPUs (AMD EPYC).", "HSE06 single point with unfolded bands (130 atoms, 1 k-point, bands at 2 k-points): 9.3 min on 32 vCPUs (AMD EPYC).", "Together these used 17 vCPU-hours.", "Its runs, timed or not, include those on its pure end members."]}}